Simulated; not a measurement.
{"formula": "MgWO4", "space_group": "P2/c", "property": "each d shell's own U and V, and the gap and moments with them", "method": {"name": "linear response for U and V, starting from the crystal as relaxed in r²SCAN", "program": "dft", "settings": {"element": "W"}, "run_in": "PBEsol+U+V", "as_run": ["The DFT code calculated U and V by linear response in PBEsol, without spin and with no atom moved, and repeated that until they were self-consistent."], "by_quantity": ["band gap: PBEsol with its own U and V"], "in_general": "U, the repulsion within a d shell, and V, that with the ligands' p shells, come from their occupations' response to shifted levels, self-consistently in PBEsol, on the ground state's structure and magnetic order. A U belongs to its functional and orbitals, here the 2+ ions'. Gaps missed measured ones by 0.7 eV on average. A 3d oxide's valence top can be falsely O p, as in LiCoO₂. The DFT code calculates the states, their responses and each U and V. Our own scripts take means, gaps and orbitals' shares from its outputs, and the middle of any V that it gives only as a range.", "caveats": ["U and V are calculated, but the orbitals on which they act were chosen here partly for giving gaps nearer to some measured ones, perhaps including this crystal's."]}, "notes": ["The DFT code calculated U and V by linear response in PBEsol, without spin and with no atom moved, and repeated that until they were self-consistent."], "structure": {"cell": {"a": 4.685, "b": 5.687, "c": 4.923, "beta": 90.5}, "sites": [["Mg", "2e", 0, 0.1712, 0.25], ["W", "2f", 0.5, 0.6827, 0.25], ["O", "4g", 0.243, 0.1229, 0.5995], ["O", "4g", 0.284, 0.3925, 0.0634]], "relaxed_in": "r²SCAN", "starting_structure": "a measured one from the Crystallography Open Database"}, "values": {"mean_U_by_linear_response_in_eV": 3.49, "mean_V_to_the_ligands_by_linear_response_in_eV": 0.78, "band_gap_by_PBEsol+U+V_in_eV": 3.92, "largest_moment_of_an_atom_by_PBEsol+U+V_in_μB": 0, "d_share_of_the_valence-band_top_by_PBEsol+U+V_in_%": 1}, "notes_on_the_results": {"notes": ["U: W 3.49 eV. V: W–O 0.92 eV at 1.79 Å and 0.60 eV at 2.14 Å, with 0.81 eV at lengths between.", "Raising the d levels of one W atom drives electrons out of its shell at 0.422 per eV with the potential held, and at 0.168 once the other electrons have responded. U is roughly the difference of those two rates' reciprocals.", "Occupations of the natural d orbitals, out of 1: W, 3.53 electrons, 0.39 × 2, 0.34, 0.32 × 2 of each spin.", "Band gap: U and V give 3.92 eV, the same U alone gives 3.58 eV, and plain PBEsol gives 3.37 eV.", "Within 0.3 eV of the k-mesh's band edges, the valence band is 98% O p, and the conduction band 73% W d and 21% O p. Here d is counted on the 2+ ions' orbitals."]}, "run_times": {"this_calculation": ["PBEsol+U+V self-consistent Hubbard parameters by DFPT with ground states and bands (12 atoms, 16 k-points, 16-point q-mesh): 2.8 min on 16 vCPUs (Intel Xeon)."]}}